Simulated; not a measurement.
{"formula": "Bi14MoO24", "space_group": "P1", "property": "relaxed structure and formation energy", "method": {"name": "r²SCAN", "program": "dft", "known_error": "On oxides and halides in our tests, it missed measured formation enthalpies by 0.07 eV per atom and volumes by 1% on average. Its competing phases and elements may have used any of our builds. Put on one zero, their energies agreed within 0.13 meV per atom in nine of ten, but about one magnetic run in fifty ended in another state."}, "notes": ["A learned potential took the relaxation's first steps, and DFT finished it. No distortion of lower symmetry was looked for, except any that an order of spins or orbitals brings, so the crystal may be unstable against one.", "The values with spin–orbit coupling rest on a further run, with no atom moved. All the others leave it out. In our tests on four compounds of Pb, formation energies lay 0.12 eV per atom below measured enthalpies on average without the coupling, and 0.03 below with it.", "The hull is built from a list of measured and predicted phases of these elements, in the same method. Most of those were relaxed by a learned potential and then loosely by DFT, which in a few left the potential's cell as it was.", "In our tests the cohesive energies of 22 transition metals missed by 0.4 eV per atom on average, and a compound carries its elements' errors in proportion.", "Without spin–orbit coupling, which lowers free atoms of Tl, Pb, Bi and Po, the cohesive energy is too high.", "A label such as Bi1 counts that element's sites, in the structure's order.", "The formation energy is relative to rhombohedral Bi, bcc Mo and O₂ molecules.", "The relaxed crystal is itself among the listed phases, one from the Materials Project.", "With spin–orbit coupling a gap in r²SCAN is usually too narrow, so it needn't be nearer the real one than the gap without."], "caution": "Some of these results are doubtful; see the notes after them.", "structure": {"cell": {"a": 8.767, "b": 8.793, "c": 10.585, "alpha": 65.77, "beta": 65.8, "gamma": 89.85}, "sites": [["Bi", "1a", 0, 0, 0], ["Bi", "1a", 0.0249, 0.4947, 0.6617], ["Bi", "1a", 0.1157, 0.9342, 0.3539], ["Bi", "1a", 0.1979, 0.4081, 0.9973], ["Bi", "1a", 0.25, 0.8349, 0.6611], ["Bi", "1a", 0.3368, 0.339, 0.3229], ["Bi", "1a", 0.4061, 0.8055, 0.0034], ["Bi", "1a", 0.5345, 0.7504, 0.318], ["Bi", "1a", 0.5992, 0.2128, -0.0007], ["Bi", "1a", 0.6788, 0.7156, 0.6681], ["Bi", "1a", 0.745, 0.1459, 0.3212], ["Bi", "1a", 0.8145, 0.6225, 0.9784], ["Bi", "1a", 0.9042, 0.0591, 0.6675], ["Bi", "1a", 0.942, 0.5545, 0.3175], ["Mo", "1a", 0.4839, 0.3031, 0.6315], ["O", "1a", 0.0099, 0.8743, 0.8229], ["O", "1a", 0.0727, 0.5807, 0.816], ["O", "1a", 0.0896, 0.399, 0.4183], ["O", "1a", 0.1386, 0.7688, 0.1698], ["O", "1a", 0.1646, 0.0316, 0.5088], ["O", "1a", 0.226, 0.7328, 0.5081], ["O", "1a", 0.2713, 0.209, 0.6973], ["O", "1a", 0.2882, 0.2733, 0.1709], ["O", "1a", 0.3545, 0.6484, 0.9067], ["O", "1a", 0.4717, 0.9462, 0.1619], ["O", "1a", 0.4674, 0.6065, 0.1565], ["O", "1a", 0.4873, 0.4663, 0.6887], ["O", "1a", 0.581, 0.3951, 0.4268], ["O", "1a", 0.5886, 0.9032, 0.4164], ["O", "1a", 0.5984, 0.1497, 0.7002], ["O", "1a", 0.645, 0.2733, 0.1527], ["O", "1a", 0.711, 0.8171, 0.8247], ["O", "1a", 0.769, 0.516, 0.8177], ["O", "1a", 0.7994, 0.7841, 0.1472], ["O", "1a", 0.8468, 0.1549, 0.9057], ["O", "1a", 0.8663, 0.9766, 0.5079], ["O", "1a", 0.9229, 0.6742, 0.5084], ["O", "1a", 0.9603, 0.0917, 0.1755], ["O", "1a", 0.9832, 0.4619, 0.1449]], "relaxed_in": "r²SCAN", "before_relaxation": {"source": "a calculated one from the Materials Project", "space_group": "P1", "cell": {"a": 8.715, "b": 8.742, "c": 10.546, "alpha": 65.77, "beta": 65.74, "gamma": 89.74}, "sites": [["Bi", "1a", 0, 0, 0], ["Bi", "1a", 0.0185, 0.4918, 0.6648], ["Bi", "1a", 0.1144, 0.9378, 0.3513], ["Bi", "1a", 0.1913, 0.4084, 0.9983], ["Bi", "1a", 0.2493, 0.8328, 0.6639], ["Bi", "1a", 0.3346, 0.3361, 0.3275], ["Bi", "1a", 0.4066, 0.8116, 0.0041], ["Bi", "1a", 0.5267, 0.749, 0.3224], ["Bi", "1a", 0.5927, 0.2197, 0.0003], ["Bi", "1a", 0.6718, 0.7205, 0.6703], ["Bi", "1a", 0.7438, 0.1497, 0.3259], ["Bi", "1a", 0.8066, 0.6214, 0.9861], ["Bi", "1a", 0.9033, 0.0635, 0.6699], ["Bi", "1a", 0.9341, 0.5588, 0.3227], ["Mo", "1a", 0.4763, 0.3074, 0.6359], ["O", "1a", 0.0081, 0.8762, 0.826], ["O", "1a", 0.0695, 0.5776, 0.8202], ["O", "1a", 0.0837, 0.3992, 0.4244], ["O", "1a", 0.1338, 0.7751, 0.1734], ["O", "1a", 0.1643, 0.0349, 0.5101], ["O", "1a", 0.2238, 0.7309, 0.5095], ["O", "1a", 0.261, 0.2187, 0.7004], ["O", "1a", 0.2858, 0.2709, 0.1731], ["O", "1a", 0.3496, 0.6523, 0.9076], ["O", "1a", 0.4631, 0.9479, 0.1646], ["O", "1a", 0.4683, 0.6086, 0.1591], ["O", "1a", 0.4832, 0.4733, 0.6903], ["O", "1a", 0.5766, 0.3959, 0.4305], ["O", "1a", 0.5836, 0.9036, 0.4219], ["O", "1a", 0.5867, 0.1504, 0.7089], ["O", "1a", 0.6392, 0.2794, 0.1562], ["O", "1a", 0.7053, 0.821, 0.8291], ["O", "1a", 0.7606, 0.516, 0.8221], ["O", "1a", 0.7965, 0.7818, 0.1499], ["O", "1a", 0.8438, 0.1583, 0.9062], ["O", "1a", 0.8622, 0.9825, 0.5087], ["O", "1a", 0.9159, 0.6754, 0.5099], ["O", "1a", 0.9614, 0.0948, 0.1772], ["O", "1a", 0.9739, 0.4606, 0.1499]]}}, "values": {"formation_energy_eV_per_atom": -1.393, "energy_above_hull_meV_per_atom": 0, "cohesive_energy_eV_per_atom": 4.11, "band_gap_eV": 3.15, "gap_is_direct": false, "least_direct_gap_eV": 3.22, "density_g_per_cm3": 8.5, "volume_Å3_per_atom": 17.05, "magnetic_order": "none", "formation_energy_with_spin_orbit_eV_per_atom": -1.234, "band_gap_with_spin_orbit_eV": 2.84, "least_direct_gap_with_spin_orbit_eV": 2.88, "dimensions_of_bonding": 3, "is_polar": true, "nearest_neighbours_Å": {"Mo–O": 1.77, "Bi–O": 2.08}, "neighbours": {"Bi1, Bi6 and Bi8": "6 O (3 at 2.10 to 2.22 and 3 at 2.51 to 2.95 Å) [more O from 3.43 Å]", "Bi2 and Bi5": "6 O (4 at 2.20 to 2.24 and 2 at 2.87 to 2.95 Å) [more O from 3.31 Å]", "Bi3": "8 O (4 at 2.27 to 2.38 and 4 at 2.70 to 2.92 Å)", "Bi4, Bi11 and Bi14": "6 O (3 at 2.09 to 2.20 and 3 at 2.55 to 3.03 Å)", "Bi7 and Bi9": "5 O (3 at 2.08 to 2.20 and 2 at 2.54 to 2.78 Å) [more O from 3.15 Å]", "Bi10 and Bi13": "7 O (4 at 2.23 to 2.32 and 3 at 2.65 to 2.93 Å)", "Bi12": "8 O at 2.29 to 2.86 Å", "Mo": "4 O (3 at 1.77 and 1 at 1.78 Å) [MoO₄ tetrahedron]", "O1, O2, O5, O6, O17, O18, O21 and O22": "4 Bi at 2.20 to 2.58 Å", "O3, O9, O14 and O20": "4 Bi (2 at 2.13 to 2.17 and 2 at 2.78 to 2.95 Å, the nearest two 134 to 136° apart)", "O4, O8, O10, O11, O16, O23 and O24": "4 Bi (2 at 2.08 to 2.22 and 2 at 2.68 to 2.92 Å, the nearest two 132 to 134° apart)", "O7 and O15": "1 Mo at 1.77 Å and 1 Bi at 2.72 to 2.87 Å (Mo–O–Bi 133 to 149°)", "O12": "1 Mo at 1.78 Å and 2 Bi at 2.65 and 3.03 Å", "O13": "1 Mo at 1.77 Å and 4 Bi at 2.90 to 3.00 Å", "O19": "4 Bi (2 at 2.11 to 2.21 and 2 at 2.67 to 2.78 Å, the nearest two 132° apart)"}, "shortest_distances_of_other_pairs_Å": {"Bi–Bi": 3.58, "Bi–Mo": 3.84}, "lowest_mixture_of_other_formulas": [{"formula": "Bi2O3", "space_group": "P2_1/c", "share_of_atoms": 0.684, "formation_energy_eV_per_atom": -1.284, "structure_is_from": "the Materials Project"}, {"formula": "Bi10Mo3O24", "space_group": "C2", "share_of_atoms": 0.316, "formation_energy_eV_per_atom": -1.628, "structure_is_from": "the Materials Project"}], "energy_above_that_mixture_meV_per_atom": -1}, "notes_on_the_results": {"notes": ["Through its 5 to 8 O, each Bi shares edges with 4 to 12 Bi, and corners with 0 to 7 Bi and 0 to 1 Mo. Through its 4 O, Mo shares corners with 8 Bi.", "Learned potentials relaxed some other structures of this formula and put them higher, and DFT didn't calculate them. The nearest is in space group I4/m, and is estimated to lie about 95 meV per atom higher.", "No moments survive from a start with parallel spins.", "The band gap is indirect, from a point near k = (0.01, 0.02, 0.24) to the zone-boundary point k = (0.5, −0.5, 0). The least direct gap lies at a point near k = (0, 0, 0.08). Here k is in the reciprocal axes of the conventional cell.", "Its band edges weren't searched for again with spin–orbit coupling, so its gap with that may be too wide.", "Without spin–orbit coupling, a wide gap in r²SCAN of an oxide of Bi is typically within about 10% of the measured edge of absorption."]}, "run_times": {"relaxation_and_ground_state": ["The learned potential PET-MAD, first guess at the structure, which DFT may not use (39 atoms): 16 s on 4 vCPUs (Intel Xeon).", "r²SCAN single point (39 atoms, 3×3×3 k-mesh, spin-polarised): 45 s on 16 vCPUs (AMD EPYC).", "r²SCAN single point (39 atoms, 12 k-points): 37 s on 4 vCPUs (Intel Xeon 6975P-C).", "r²SCAN relaxation (39 atoms, 3×3×3 k-mesh, 10 steps): 29 min on 4 vCPUs (AMD EPYC 7571).", "r²SCAN relaxation (39 atoms, 72 k-points, 2 steps): 5 s on one H100 GPU.", "r²SCAN single point with band energies (39 atoms, 3×3×3 k-mesh, bands at 96 k-points): 82 s on 16 vCPUs (AMD EPYC).", "r²SCAN single point with band energies, 2 runs (39 atoms, 3×3×3 k-mesh): 5.2 min (bands at 59 k-points) and 7.0 min (bands at 15 k-points) on 4 vCPUs.", "r²SCAN+SOC single point with band energies (39 atoms, 12 k-points, bands at 14 k-points): 5 s on one H100 GPU.", "Together these used 3.4 vCPU-hours and 10 s of an H100."]}}